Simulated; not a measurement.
{"formula": "BaSr2Y6O12", "space_group": "P-6", "property": "electric field gradients and quadrupole couplings", "method": {"name": "r²SCAN", "program": "dft", "known_error": "In our tests on 74 crystals, 83 quadrupole couplings of various elements lay typically 10% from the measured ones, and within 25% four times in five, though small ones can be far off."}, "notes": ["The gradients are for atoms at rest. Vzz is the tensor's principal value of largest size. A coupling is the size of eQVzz/h, for the isotope's tabulated quadrupole moment Q (Stone, IAEA, INDC(NDS)-0833, 2021). A site's number counts its element's sites in the structure's order.", "The remaining notes are on the crystal's structure and ground state.", "The gap in r²SCAN is typically 20 to 30% too narrow, by our tests."], "caution": "Some of these results are doubtful; see the notes after them.", "structure": {"cell": {"a": 10.29, "c": 3.437}, "sites": [["Ba", "1a", 0, 0, 0], ["Sr", "1c", "1/3", "2/3", 0], ["Sr", "1f", "2/3", "1/3", 0.5], ["Y", "3j", 0.3481, 0.0016, 0], ["Y", "3k", 0.0022, 0.6552, 0.5], ["O", "3j", 0.1153, 0.806, 0], ["O", "3j", 0.5219, 0.3932, 0], ["O", "3k", 0.1232, 0.5197, 0.5], ["O", "3k", 0.2798, 0.1011, 0.5]], "relaxed_in": "r²SCAN", "starting_structure": "a calculated one from the Materials Project"}, "values": {"sites": {"Ba": {"Vzz_1e21_V_per_m2": 26.1, "asymmetry": 0.0, "isotope": "137Ba", "quadrupole_coupling_size_MHz": 149, "highest_NQR_line_MHz": 74.4}, "Sr1": {"Vzz_1e21_V_per_m2": -6.9, "asymmetry": 0.0, "isotope": "87Sr", "quadrupole_coupling_size_MHz": 50.9, "highest_NQR_line_MHz": 8.48}, "Sr2": {"Vzz_1e21_V_per_m2": -10.3, "asymmetry": 0.0, "isotope": "87Sr", "quadrupole_coupling_size_MHz": 76.0, "highest_NQR_line_MHz": 12.7}, "Y1": {"Vzz_1e21_V_per_m2": 7.14, "asymmetry": 0.27}, "Y2": {"Vzz_1e21_V_per_m2": 7.17, "asymmetry": 0.23}, "O1": {"Vzz_1e21_V_per_m2": 2.47, "asymmetry": 0.08, "Vzz_axis": "at right angles to c", "isotope": "17O", "quadrupole_coupling_size_MHz": 1.53, "highest_NQR_line_MHz": 0.458}, "O2": {"Vzz_1e21_V_per_m2": 1.05, "asymmetry": 0.9, "Vzz_axis": "along c", "isotope": "17O", "quadrupole_coupling_size_MHz": 0.65, "highest_NQR_line_MHz": 0.175}, "O3": {"Vzz_1e21_V_per_m2": -1.16, "asymmetry": 0.67, "Vzz_axis": "at right angles to c (towards a neighbouring Y)", "isotope": "17O", "quadrupole_coupling_size_MHz": 0.717, "highest_NQR_line_MHz": 0.2}, "O4": {"Vzz_1e21_V_per_m2": 3.08, "asymmetry": 0.43, "Vzz_axis": "at right angles to c", "isotope": "17O", "quadrupole_coupling_size_MHz": 1.91, "highest_NQR_line_MHz": 0.553}}}, "ground_state": {"method": "r²SCAN", "program": "dft", "energy_above_hull_meV_per_atom": 16, "magnetic_order": "none"}, "notes_on_the_results": {"notes": ["By Löwdin's projections, O1's p orbital along the axis of Vzz holds 1.65 electrons, and the two across it 1.68 each on average; O3's p orbital along the axis of Vzz holds 1.69 electrons, and the two across it 1.67 each on average; O4's p orbital along the axis of Vzz holds 1.64 electrons, and the two across it 1.69 each on average. These counts move charge from anions to cations, so they compare only between sites with like neighbours, and to about 0.03 electron. In our tests an imbalance of under 0.2 electron followed the gradient poorly.", "Where the asymmetry is near 1, Vzz's sign and axis say little."]}, "run_times": {"this_property": ["r²SCAN single point with electric field gradients (21 atoms, 176 k-points): 26 s on 4 vCPUs (AMD EPYC).", "r²SCAN single point (21 atoms, 176 k-points): 34 s on 4 vCPUs (AMD EPYC).", "Together these used 4.0 vCPU-minutes."]}}